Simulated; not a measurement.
{"formula": "CuMgAs2O7", "space_group": "P2_1/c", "property": "magnetic ground state among collinear orders", "method": {"name": "r²SCAN", "program": "dft", "known_error": "On insulators without a U in our tests, it told rightly whether a magnet has a net moment or is an antiferromagnet in 124 of 135, missed measured ordered moments by 0.4 μB on average, and gave an order to 9 of 22 that really have none. Its competing phases and elements may have used any of our builds. Put on one zero, their energies agreed within 0.13 meV per atom in nine of ten, but about one magnetic run in fifty ended in another state."}, "notes": ["The moments are spins alone, and a site's is that within a sphere whose radius is about 0.4 of its atom's shortest bond.", "A label such as O1 counts that element's sites, in the structure's order."], "caution": "Some of these results are doubtful; see the notes after them.", "values": {"magnetic_order": "antiferromagnetic", "kind_of_order_is_decided_in_this_method": true, "net_moment_μB_per_formula_unit": 0.0, "site_moments_μB": {"Cu": [0.71, -0.71], "O1": [0.07, -0.07], "O3": [0.05, -0.05], "O5": [0.04, -0.04], "O6": [0.03, -0.03]}, "list_of_orders": [{"order": "the ground state's order (spins opposed in all of the Cu–Cu pairs at 4.26 Å, all at 5.02 Å and all at 5.16 Å)", "energy_meV_per_magnetic_atom": -8.5}, {"order": "spins opposed in none of the Cu–Cu pairs at 4.26 Å, none at 5.02 Å and all at 5.16 Å", "energy_meV_per_magnetic_atom": -8.4}, {"order": "spins opposed in all of the Cu–Cu pairs at 4.26 Å, none at 5.02 Å and none at 5.16 Å", "energy_meV_per_magnetic_atom": -7.6}, {"order": "spins opposed in none of the Cu–Cu pairs at 4.26 Å, all at 5.02 Å and none at 5.16 Å", "energy_meV_per_magnetic_atom": -7.6}, {"order": "parallel spins", "energy_meV_per_magnetic_atom": 0}]}, "structure": {"cell": {"a": 7.107, "b": 8.422, "c": 9.572, "beta": 113.09}, "sites": [["Cu", "4e", 0.2059, 0.0624, 0.3366], ["Mg", "4e", 0.2641, 0.0683, 0.891], ["As", "4e", 0.0375, 0.7239, 0.9675], ["As", "4e", 0.4534, 0.7329, 0.2661], ["O", "4e", 0.0083, 0.0772, 0.6613], ["O", "4e", 0.068, 0.6011, 0.401], ["O", "4e", 0.1334, 0.234, 0.4506], ["O", "4e", 0.2641, 0.652, 0.1036], ["O", "4e", 0.3478, 0.2436, 0.2885], ["O", "4e", 0.3922, 0.5906, 0.8106], ["O", "4e", 0.486, 0.5935, 0.397]], "relaxed_in": "r²SCAN", "starting_structure": "a calculated one from the Materials Project"}, "ground_state": {"method": "r²SCAN", "program": "dft", "energy_above_hull_meV_per_atom": 3}, "notes_on_the_results": {"notes": ["By their coarse meshes of k-points, the list's energies can be several meV off.", "Spins are opposed in all of the Cu–Cu pairs at 4.26 Å and in all at 5.02 Å. The spins form alternating (100) layers, 2.7 to 3.8 Å apart.", "This is the lowest state found from 14 collinear starts. The list's distances and energies, per Cu, are from rougher runs with fewer k-points, on the structure relaxed from parallel spins. With the full k-points, and relaxed only where that promised a gain, this state lies 8.5 meV per Cu below parallel spins. Relaxing this order promised next to no gain, so its structure is the one to which the parallel start relaxed. The list leaves out further states, from −4.7 up.", "Without a U, the gap in r²SCAN of a compound with moments on an open d shell can be several times too narrow."]}}